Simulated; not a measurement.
{"formula": "Ca2Ru2O7", "space_group": "Fd-3m", "property": "refractive index and optical absorption", "method": {"name": "r²SCAN by independent particles, moved to HSE06's gap, without excitons, local fields, phonons or spin–orbit coupling", "program": "dft", "known_error": "We have no test on magnets, and in our tests on 54 other crystals with direct gaps over 1.2 eV, it missed the refractive index measured below the gap by 3% on average."}, "notes": ["The onsets share the error of HSE06's gap. In our one test on a magnet of a 4d or 5d metal HSE06's gap was about 2 eV wider than the measured one, and in 44 magnetic insulators of 3d metals it missed by 0.7 eV on average.", "The remaining notes are on the crystal's structure and ground state.", "A real form can lie above another if it is made at high pressure or temperature. DFT can also misrank two forms, as r²SCAN puts rutile above anatase, and hcp Co above bcc.", "r²SCAN can choose the wrong magnetic order, or give one to a crystal that really has none."], "caution": "Some of these results are doubtful; see the notes after them.", "values": {"refractive_index_at_long_wavelengths": 3.28, "electronic_permittivity": 10.8, "refractive_index_at_589_nm": 3.64, "abbe_number": null, "onset_of_direct_absorption_at_1_per_μm_eV": 0.91, "onset_above_band_gap_eV": 0.07, "onset_of_direct_absorption_at_10_per_μm_eV": 1.54, "direct_absorption_at_589_nm_per_μm": 44, "efficiency_of_an_ideal_solar_cell_0.5_μm_thick_by_direct_absorption_percent": 26.0}, "structure": {"origin_choice": 2, "cell": {"a": 10.196}, "sites": [["Ca", "16c", 0, 0, 0], ["Ru", "16d", 0.5, 0.5, 0.5], ["O", "8a", 0.125, 0.125, 0.125], ["O", "48f", 0.4311, 0.125, 0.125]], "relaxed_in": "r²SCAN", "starting_structure": "a calculated one from the Materials Project"}, "ground_state": {"method": "r²SCAN", "program": "dft", "energy_above_hull_meV_per_atom": 9, "magnetic_order": "antiferromagnetic"}, "notes_on_the_results": {"notes": ["Every transition is moved up by 0.68 eV, which makes the least direct gap 0.85 eV, as in HSE06. That is also its band gap, to within 0.02 eV.", "The transition across r²SCAN's least direct gap is forbidden or nearly so: its Kane energy 2|p|²/m is under 0.01 eV. The first transition at that point whose mean Kane energy is 1 eV or more lies 2.37 eV higher.", "The polarisations' onsets lie close together: their spread, from where one reaches 1 per μm to where all do, is 0.04 eV.", "Up to 8 eV, the mean ε₂, smoothed, has peaks of 14 at 2.1 eV and 5.1 at 5.5 eV.", "Light of 589 nm lies above the direct gap, so the index there is the real part of a complex one, which we haven't tested and which can change fast with the wavelength. The mean index doesn't rise from 656 nm to 486, where it is 4.01 and 2.58, so it has no Abbe number.", "Sunlight (AM1.5G) offers 52.6 mA/cm² above the band gap of 0.84 eV, of which a film 500 nm thick on a mirror, with no reflection at its front, absorbs 51.3. With only the radiative loss of a perfect absorber with that gap, a film's efficiency would be 26.0%. That is as uncertain as the absorption near the edge.", "The shift exceeds the gap that it corrects, so the strength of the absorption near the edge is uncertain. Where that absorption is strong, the index is uncertain too, even at long wavelengths. In a magnet one shift for all transitions is crude, and those within an ion's own shell, which colour many such crystals, are missing. Its magnetic order, with its orbitals, has less symmetry than the given structure, and so adds to any difference between polarisations. Domains, or warmth, would average that part out.", "The order of its spins splits polarisations that the given structure makes alike, so the spread of the onsets is unsure, and the birefringence may owe something to that order.", "HSE06 can hold up moments and open a false gap in a compound of a 4d or 5d metal that is really a metal, as many ruthenates and molybdates are.", "The remaining notes are on the crystal's structure and ground state.", "The crystal lies 9 meV per atom above another structure of this formula, one built by analogy with a form of Ca₂Os₂O₇, in space group Ima2.", "In its magnetic order, a distortion shifts atoms by up to 0.05 Å, which is averaged out in the structure that is given.", "Without a U, the gap in r²SCAN of a compound with moments on an open d shell can be several times too narrow.", "The ground state leaves out spin–orbit coupling, which is strong on Ru, and can change or remove the moments, and with them the order and any gap."]}, "run_times": {"this_property": ["HSE06 single point with band energies, 4 runs (44 atoms, 18 k-points, spin-polarised): from 6.4 min (bands at 3 k-points) to 13 min (bands at 8 k-points) on 32 vCPUs (AMD EPYC), summing to 38 min.", "PBEsol+U single point, 6 runs (44 atoms, 4 k-points, spin-polarised): 17 to 28 s each on 4 vCPUs (AMD EPYC), summing to 2.2 min.", "PBEsol+U search for the lowest filling of the orbitals (44 atoms, 4 k-points, spin-polarised, light settings): 27 s on 4 vCPUs (AMD EPYC).", "r²SCAN single point with independent-particle optics, 2 runs (44 atoms, 72 k-points, spin-polarised): 1.7 min (1 k-point for the optics, 130 empty bands) and 36 min (200 empty bands) on 16 vCPUs (AMD EPYC).", "Together these used 30 vCPU-hours."]}}